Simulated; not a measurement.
{"formula": "MgCr2HfS6", "space_group": "R3", "property": "magnetic ordering temperature, exchange couplings and magnons", "method": {"name": "r²SCAN fit to collinear orders' energies, with a classical Monte Carlo", "program": "The DFT code and UppASD 6.0.2", "known_error": "On insulators in our tests, it came within a quarter of the measured ordering temperature for 8 of 17, and was mostly too high."}, "notes": ["The couplings are from the energies of collinear orders, with the relaxed crystal held. 17 runs were made, in cells of up to 20 atoms. The k-meshes have 50 to 100 points.", "The Curie–Weiss temperature is much rougher than an ordering temperature, and can have the wrong sign where couplings compete.", "A coupling's neighbours are the number of such pairs that an atom of its first site has, on average.", "With the same couplings, quantum spins S would have mean-field and Curie–Weiss temperatures (S + 1)/S times as large as these classical ones.", "For Cr, Mn, Fe and Ni, r²SCAN's couplings are about 1.2 to 2.2 times too strong (judging by Alaei et al., arXiv:2504.15764). Classical spins order too low, which partly hides that in the temperature.", "An element's sites are numbered as they come in the structure.", "The values leave out spin–orbit coupling.", "The remaining notes are on the crystal's structure and ground state.", "r²SCAN can choose the wrong magnetic order, or give one to a crystal that really has none."], "caution": "The crystal's structure or ground state is in some doubt; see the notes after the results.", "values": {"curie_temperature_K": 70, "mean_field_temperature_K": 97, "curie_weiss_temperature_K": 96, "model_keeps_the_order": true, "magnon_bandwidth_meV": 33, "spin_wave_stiffness_meV_Å2": 59, "exchange_stiffness_pJ_per_m": 0.76, "mean_spins_with_what_they_induce_μB": {"Cr1": 3.0, "Cr2": 3.0}, "chief_couplings": [{"pair": "Cr1–Cr2", "distance_Å": 4.56, "neighbours": 3, "J_meV": 4.65}, {"pair": "Cr1–Cr2", "distance_Å": 4.56, "neighbours": 3, "J_meV": 3.7}, {"pair": "Cr1–Cr2", "distance_Å": 7.71, "neighbours": 3, "J_meV": -0.16}, {"pair": "Cr1–Cr2", "distance_Å": 7.71, "neighbours": 3, "J_meV": -0.03}, {"pair": "Cr1–Cr1", "distance_Å": 6.22, "neighbours": 6, "J_meV": -0.06}, {"pair": "Cr1–Cr1", "distance_Å": 6.68, "neighbours": 6, "J_meV": 0.05}, {"pair": "Cr1–Cr1", "distance_Å": 9.13, "neighbours": 6, "J_meV": 0.24}, {"pair": "Cr2–Cr2", "distance_Å": 6.22, "neighbours": 6, "J_meV": -0.19}, {"pair": "Cr2–Cr2", "distance_Å": 6.68, "neighbours": 6, "J_meV": 0.07}, {"pair": "Cr2–Cr2", "distance_Å": 9.13, "neighbours": 6, "J_meV": 0.05}]}, "structure": {"cell": {"a": 6.219, "c": 16.893}, "sites": [["Mg", "3a", 0, 0, 0], ["Cr", "3a", 0, 0, 0.1939], ["Cr", "3a", 0, 0, 0.6942], ["Hf", "3a", 0, 0, 0.5038], ["S", "9b", 0.0306, 0.3469, 0.7689], ["S", "9b", 0.0358, 0.6895, 0.2691]], "relaxed_in": "r²SCAN", "starting_structure": "a calculated one from the Alexandria database"}, "ground_state": {"method": "r²SCAN", "program": "dft", "energy_above_hull_meV_per_atom": 91, "magnetic_order": "ferromagnetic"}, "notes_on_the_results": {"notes": ["They are fitted to E = −Σ J e·e over pairs of unit vectors, so a positive J favours parallel spins. There are 10 couplings, out to 9.1 Å, which take in those of longer bonds. The fit has no separate term for 2 bonds within that reach, the shortest at 8.44 Å, so their couplings are either missing or taken in by others. The fit misses the energies by 0.03 meV per spin, where those energies span 24 meV per spin.", "All of one atom's couplings add up to: Cr1 +25.8, Cr2 +24.0 meV.", "In the model this order is stable against every small turn, so no spiral, canting or other order lies lower.", "The magnons are from linear spin-wave theory without anisotropy. Their stiffness is the geometric mean of three principal values that run from 52 to 76 meV Å².", "The remaining notes are on the crystal's structure and ground state.", "Without a U, the gap in r²SCAN of a compound with moments on an open d shell can be several times too narrow."]}, "run_times": {"this_property": ["r²SCAN single point, 2 runs (10 atoms, 100 k-points, spin-polarised): 23 to 24 s each on 4 vCPUs (Intel Xeon).", "r²SCAN single point, 15 runs (20 atoms, spin-polarised): from 6 s (50 k-points) to 61 s (60 k-points) on 16 vCPUs, summing to 6.1 min.", "UppASD, classical Heisenberg Monte Carlo temperature scan with the model's ground state and spin waves (2 spins and 30 couplings per cell, supercells of some thousands of spins): 16 s on 16 vCPUs (AMD EPYC).", "Together these used 1.7 vCPU-hours."]}}